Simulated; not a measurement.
{"formula": "ErCoGa5", "space_group": "P4/mmm", "property": "surface energy and work function", "of": {"face": "(0 0 1)", "terminations": ["2 Ga, with Co at 1.27 Å beneath it as cut", "ErGa, with 2 Ga at 2.09 Å beneath it as cut"]}, "method": {"name": "r²SCAN on a slab", "program": "our DFT code", "known_error": "In our r²SCAN tests, work functions were 0.2 eV too low on average and up to 0.7 (37 faces of 16 crystals), and five elements' mean surface energies within 21% of measurement; compounds' are untested."}, "notes": ["The surface stress is rough: in our test on one face of a metal, it went from 0.8 to 1.9 N/m with the mesh and the thickness.", "The cut breaks 23.1 Er–Ga (2.95 Å) and 23.1 Ga–Ga (2.95 Å) bonds per nm², for the two new faces together.", "The slab's two sides differ, so its energy and stress are their means, and any pair of numbers is in the order of the terminations.", "The slab is bare and stoichiometric. A learned potential (PET-OMat) chose its cut and starting positions, from which r²SCAN relaxed it, with its middle held. A reconstruction may have been missed, and no other thickness was tried.", "The remaining notes are on the crystal's structure and ground state.", "Er is calculated as trivalent, with its 4f electrons held in the core, so their moment and levels are left out. Its PAW file is pslibrary's, regenerated with an added f projector that was set by agreement with VASP."], "structure": {"cell": {"a": 4.164, "c": 6.718}, "sites": [["Er", "1a", 0, 0, 0], ["Co", "1b", 0, 0, 0.5], ["Ga", "1c", 0.5, 0.5, 0], ["Ga", "4i", 0, 0.5, 0.3104]], "relaxed_in": "r²SCAN", "starting_structure": "a calculated one from the Materials Project", "slab": {"atoms": 14, "thickness_A": 13.4, "surface_cell": {"a": 4.16, "b": 4.16, "gamma": 90.0}}}, "values": {"mean_surface_energy_J_per_m2": 1.2, "work_function_eV": [4.2, 3.51], "mean_tensile_surface_stress_averaged_over_directions_N_per_m": 1.9, "outer_atoms_move_out_from_slab_middle_A": [{"Ga": 0.03}, {"Er": -0.05, "Ga": -0.17}]}, "ground_state": {"method": "r²SCAN", "program": "our DFT code", "energy_above_hull_meV_per_atom": 0, "magnetic_order_without_4f_moments": "none"}, "run_times": {"this_property": ["The learned potential PET-OMat, first guess at the structure, which DFT may not use (7 atoms): 11 s on 4 vCPUs (AMD EPYC).", "The learned potential PET-OMat, screening and relaxations of candidate slabs, 4 runs (at most 112 atoms): from 33 s (1 face) to 2.6 min (13 faces) on 16 vCPUs (Intel Xeon), summing to 4.4 min.", "Our DFT code, r²SCAN relaxation in a fixed cell, 5 runs (cell with vacuum): from 13 s (14 atoms, 81 k-points, 4 steps) to 1.7 min (56 atoms, 27 k-points, 6 steps) on 16 vCPUs (AMD EPYC), summing to 4.8 min.", "Our DFT code, r²SCAN single point, 4 runs: from 26 s (7 atoms, 1,690 k-points) to 48 s (7 atoms, 1,729 k-points) on 4 vCPUs (AMD EPYC), summing to 2.6 min.", "Our DFT code, r²SCAN single point, 6 runs: from 21 s (14 atoms, 1,040 k-points) to 2.0 min (56 atoms, 52 k-points, cell with vacuum) on 16 vCPUs (AMD EPYC), summing to 5.6 min.", "Together these used 4.1 vCPU-hours.", "These runs were for 5 cuts of its faces together."]}}